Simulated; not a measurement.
{"formula": "BaCa5Te6", "space_group": "C2/m", "property": "point defect", "of": {"defect": "La on Ca's site", "site": ["Ca", "4g", 0, 0.3323, 0]}, "method": {"name": "HSE06 supercell at one k-point, with the atoms held where r²SCAN+rVV10 left them after a search in PBEsol, and corrected for its size", "program": "VASP 6.6.1, with our DFT code for the band gap and the permittivities, and pydefect 0.10.1 for the correction"}, "notes": ["Charges from +1 to −3 were calculated, in a supercell of 48 atoms whose images lie 12.1 Å apart. There, at one mean-value k-point, away from Γ, VASP relaxed 22 defect structures with PBEsol, and then, with r²SCAN+rVV10, the best at each charge that the defect held. A relaxation stops, often at its first step in the second functional, once it is predicted to gain under 4 meV more in the first or 8 meV in the second, and that gain is counted. One that runs out of steps may have up to 50 meV left. The size correction (after Kumagai and Oba) uses a static permittivity of 11.7 to 12.0 by axis. Of three sites it is on the one that is lowest at a charge of +1, by 0.01 and 0.02 eV in PBEsol. Its other charges were started only there, and on another site its levels may differ.", "Only the nearest neighbours are listed, so longer bonds may be left out.", "The remaining notes are on the crystal's structure and ground state.", "The gap in r²SCAN+rVV10 is typically 20 to 30% too narrow, by our tests.", "With spin–orbit coupling a gap in r²SCAN+rVV10 is usually too narrow, so it needn't be nearer the real one than the gap without."], "caution": "Some of these results are doubtful; see the notes after them.", "structure": {"cell": {"a": 7.926, "b": 13.724, "c": 7.918, "beta": 109.57}, "sites": [["Ba", "2a", 0, 0, 0], ["Ca", "2d", 0, 0.5, 0.5], ["Ca", "4g", 0, 0.3323, 0], ["Ca", "4h", 0, 0.1632, 0.5], ["Te", "4i", 0.2622, 0, 0.7416], ["Te", "8j", 0.2391, 0.3257, 0.7414]], "relaxed_in": "r²SCAN+rVV10", "starting_structure": "a calculated one from the Alexandria database"}, "values": {"host_band_gap_eV": 2.26, "stable_charges": [1, 0], "further_charges_may_be_stable": true, "transition_levels": [{"charges": "+1/0", "above_valence_band_eV": 2.2, "below_conduction_band_eV": 0.06}]}, "ground_state": {"method": "r²SCAN+rVV10", "program": "our DFT code", "energy_above_hull_meV_per_atom": 25, "magnetic_order": "none"}, "notes_on_the_results": {"notes": ["VASP then ran HSE06 on three of the defect's structures and on the perfect cell, with the atoms held. Those are the states that were stable in r²SCAN or might become so, with any other spin that lay lowest in PBEsol but that neither of the two could hold, and the hybrid hasn't tested any other charge. The valence-band top is the perfect cell's highest level, moved by r²SCAN's step from its k-point to the true top, and the gap of 2.3 eV is HSE06's by our DFT code. These values leave out spin–orbit coupling, which narrows the ground state's gap by 0.26 eV.", "As the Fermi level rises through the gap, the defect's charge goes from +1 to 0. (+1/0) lies 2.20 eV above the valence-band top and 0.06 eV below the conduction-band bottom. No negative state was found to be stable in the gap (though the crossing (0/−1) lies only 0.23 eV inside the conduction band).", "Counting from the valence-band top, the study from r²SCAN+rVV10's energies, in the same gap, has (+1/0) shallow, about 0.036 eV from the conduction-band bottom by a hydrogen-like model.", "At a charge of +1, it has 6 Te at 3.22 to 3.26 Å, where Ca had 6 Te at 3.22 Å. At a charge of 0, with one unpaired electron and 46% of the atoms' spin on one La, it has 6 Te at 3.26 Å, where Ca had 6 Te at 3.22 Å.", "Where La has a partly filled d or f shell, its levels are less sure, since its structures and spins come from semilocal functionals, and a hybrid too can misplace such a shell. At a charge of −1 the extra electrons spread widely from each of the search's usual starting structures that settled in PBEsol, whose conduction band lies too low. So four distorted starting structures were relaxed again at a k-point where that band lies 0.35 eV higher. None gave a settled structure with those electrons localised in the gap. A DX centre isn't ruled out."], "on_the_method": {"known_error": "Twenty donors' levels were 0.13 eV from measured ones on average, but the eight deeper than 0.1 eV were 0.3 off and the worst 1.2."}}, "run_times": {"this_property": ["Our DFT code, r²SCAN single point, 2 runs (12 atoms): 14 s (3×3×3 k-mesh) and 36 s (96 k-points) on 4 vCPUs (AMD EPYC).", "Our DFT code, r²SCAN single point with band energies, 2 runs (12 atoms, 3×3×3 k-mesh): 14 s (bands at 52 k-points) and 16 s (bands at 80 k-points) on 16 vCPUs (AMD EPYC).", "Our DFT code, r²SCAN single point with band energies (12 atoms, 3×3×3 k-mesh, bands at 26 k-points): 26 s on 4 vCPUs (AMD EPYC).", "Our DFT code, HSE06 single point with band energies, 2 runs (12 atoms, 3×3×3 k-mesh): 2.3 min (bands at 1 k-point) and 3.0 min (bands at 3 k-points) on 16 vCPUs (Intel Xeon).", "Our DFT code, r²SCAN single point with band energies (12 atoms, 60 k-points, bands at 4 k-points): 8 s on 4 vCPUs (AMD EPYC).", "Our DFT code, r²SCAN DFPT Γ-point phonons, permittivity and Born charges with their ground state (12 atoms, 36 k-points, further k-points of its own for the field's response): 2.3 min on 16 vCPUs (Intel Xeon).", "pydefect, finite-size charge corrections, 29 runs: 1 to 3 s each on 4 vCPUs (AMD EPYC), summing to 54 s.", "Its runs, timed or not, include those on the perfect crystal, and the semilocal search for the defect's structures."]}}